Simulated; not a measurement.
{"formula": "YBiCu2O2S2", "space_group": "P4mm", "property": "surface energy and band edges", "of": {"face": "(1 0 3)", "terminations": ["CuS, with O at 1.03 Å beneath it as cut", "O, with Bi at 0.16 Å beneath it as cut"]}, "method": {"name": "r²SCAN on a slab, with HSE06 for the band edges that are marked so", "program": "dft", "known_error": "We haven't tested such a face's values against measurement."}, "notes": ["The surface stress is rough: in our test on one face of a metal, it went from 0.8 to 1.9 N/m with the mesh and the thickness.", "The cut breaks 3.7 Cu–S (2.36 to 2.42 Å), 3.7 Y–S (3.07 Å), 1.8 Bi–O (2.27 Å) and 1.8 Y–O (2.26 Å) bonds per nm², besides 11.0 Bi–S (3.23 Å) and 3.7 Cu–Cu (2.71 Å) contacts, for the two new faces together.", "The slab's two sides differ, so its energy and stress are their means, and any pair of numbers is in the order of the terminations.", "The slab is bare and stoichiometric. A learned potential (PET-OMat) chose its cut and starting positions, from which r²SCAN relaxed it, with its middle held. A reconstruction may have been missed.", "The remaining notes are on the crystal's structure and ground state.", "r²SCAN binds monovalent Cu in oxides too weakly against divalent Cu and the metal, by about 0.1 eV for each Cu atom in our test against measurement. So it makes Cu₂O unstable against CuO and Cu, though the real one is stable.", "r²SCAN puts Cu's and Ag's filled d levels too high, so such a compound's gap is typically 0.6 to 1.1 eV too narrow, and can close.", "With spin–orbit coupling a gap in r²SCAN is usually too narrow, so it needn't be nearer the real one than the gap without."], "caution": "Some of these results are doubtful; see the notes after them.", "structure": {"cell": {"a": 3.826, "c": 8.506}, "sites": [["Y", "1a", 0, 0, 0], ["Bi", "1b", 0.5, 0.5, 0.285], ["Cu", "2c", 0.5, 0, 0.6555], ["O", "2c", 0.5, 0, 0.1411], ["S", "1a", 0, 0, 0.4923], ["S", "1b", 0.5, 0.5, 0.8301]], "relaxed_in": "r²SCAN", "starting_structure": "a calculated one from the Open Quantum Materials Database", "slab": {"atoms": 64, "thickness_A": 18.2, "surface_cell": {"a": 3.83, "b": 14.29, "gamma": 90.0}}}, "values": {"mean_surface_energy_J_per_m2": 0.7, "ionisation_energy_eV": null, "electron_affinity_eV": null, "mean_tensile_surface_stress_averaged_over_directions_N_per_m": 0.8, "outer_atoms_move_out_from_slab_middle_A": [{"S": 0.16, "Cu": -0.49}, {"O": -0.09}]}, "ground_state": {"method": "r²SCAN", "program": "dft", "energy_above_hull_meV_per_atom": 25, "magnetic_order": "none"}, "notes_on_the_results": {"notes": ["Once relaxed, the slab seems to have an electric field inside, which tilts its levels from one face to the other. So its levels are unreliable, and aren't given as values.", "Relaxing moves Cu atoms by up to 1.3 Å, so the values are of a face that has rearranged, and may no longer end as it was cut.", "The slab has next to no gap, because its faces have states of their own or charge passes between them. Moments or a larger reconstruction could open a gap and lower the energy.", "The values leave out spin–orbit coupling, which takes the crystal's gap from 1.10 to 0.84 eV, and can move both band edges."]}, "run_times": {"this_property": ["The learned potential PET-OMat, first guess at the structure, which DFT may not use (8 atoms): 11 s on 4 vCPUs (AMD EPYC).", "The learned potential PET-OMat, screening and relaxations of candidate slabs, 5 runs (at most 128 atoms): from 33 s (1 face) to 6.3 min (13 faces) on 16 vCPUs, summing to 11 min.", "r²SCAN single point, 24 runs: from 19 s (16 atoms, 800 k-points) to 8.5 min (64 atoms, 60 k-points, cell with vacuum) on 16 vCPUs (Intel Xeon), summing to 47 min.", "r²SCAN single point, 16 runs: from 11 s (8 atoms, 126 k-points) to 2.3 min (8 atoms, 1,725 k-points) on 4 vCPUs (Intel Xeon), summing to 13 min.", "r²SCAN relaxation in a fixed cell, 9 runs (cell with vacuum): from 13 s (24 atoms, 10 k-points, 5 steps) to 11 min (128 atoms, 6 k-points, 12 steps) on 16 vCPUs (Intel Xeon), summing to 23 min.", "r²SCAN single point with band energies, 4 runs (cell with vacuum): from 1.9 min (40 atoms, 32 k-points, bands at 26 k-points) to 9.6 min (128 atoms, 8 k-points, bands at 14 k-points) on 16 vCPUs (Intel Xeon), summing to 21 min.", "r²SCAN single point with band energies, 2 runs (8 atoms, bands at 1 k-point): 10 s (128 k-points) and 10 s (64 k-points) on 4 vCPUs (Intel Xeon).", "HSE06 single point with band energies (8 atoms, 128 k-points, bands at 1 k-point): 19 s on 16 vCPUs (AMD EPYC).", "HSE06 single point, 3 runs (cell with vacuum): from 58 s (24 atoms, 10 k-points) to 9.7 min (40 atoms, 12 k-points) on 16 vCPUs (Intel Xeon), summing to 12 min.", "Together these used 31 vCPU-hours.", "These runs were for 8 cuts of its faces together."]}}